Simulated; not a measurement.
{"formula": "Zr4TiAl3", "space_group": "Pmma", "property": "relaxed structure and formation energy", "method": {"name": "r²SCAN", "program": "dft", "known_error": "On alloys and other crystals with few anions or none in our tests, it missed measured formation enthalpies by 0.05 eV per atom and volumes by 1.5% on average. Its competing phases and elements may have used any of our builds. Put on one zero, their energies agreed within 0.13 meV per atom in nine of ten, but about one magnetic run in fifty ended in another state."}, "notes": ["A learned potential took the relaxation's first steps, and DFT finished it. No distortion of lower symmetry was looked for, except any that an order of spins or orbitals brings, so the crystal may be unstable against one.", "The hull is built from a list of measured and predicted phases of these elements, in the same method. Most of those were relaxed by a learned potential and then loosely by DFT, which in a few left the potential's cell as it was.", "In our tests the cohesive energies of 22 transition metals missed by 0.4 eV per atom on average, and a compound carries its elements' errors in proportion.", "The states at the Fermi level are averaged over about 0.1 eV.", "A label such as Zr1 counts that element's sites, in the structure's order.", "The formation energy is relative to ω-Zr (lower in r²SCAN than its usual form), ω-Ti (lower in r²SCAN than its usual form) and fcc Al.", "Our list of phases has no other structure of this formula, so none was compared.", "r²SCAN can give a metal moments that are too large, or that the real one lacks, and can choose the wrong order."], "values": {"formation_energy_eV_per_atom": -0.354, "energy_above_hull_meV_per_atom": 95, "cohesive_energy_eV_per_atom": 5.13, "band_gap_eV": 0.0, "states_at_fermi_level_per_eV_per_atom": 0.55, "unenhanced_sommerfeld_coefficient_mJ_per_K2_per_mol_of_atoms": 1.29, "density_g_per_cm3": 5.21, "volume_Å3_per_atom": 19.67, "magnetic_order": "antiferromagnetic", "kind_of_order_is_decided_in_this_method": true, "net_moment_μB_per_formula_unit": 0.0, "dimensions_of_bonding": 3, "is_polar": false, "nearest_neighbours_Å": {"Zr–Al": 2.93, "Zr–Ti": 2.99}, "neighbours": {"Zr1": "6 Al (4 at 2.99 and 2 at 3.00 Å), 2 Ti at 3.00 Å and 4 Zr (1 at 3.11, 2 at 3.13 and 1 at 3.14 Å) [cuboctahedron]", "Zr2": "6 Al at 2.93 to 3.07 Å, 2 Ti at 2.99 Å and 4 Zr (1 at 3.10, 2 at 3.13 and 1 at 3.15 Å) [anticuboctahedron]", "Ti": "8 Zr (4 at 2.99 and 4 at 3.00 Å) and 4 Al (2 at 3.09 and 2 at 3.12 Å) [cuboctahedron]", "Al1": "8 Zr (4 at 2.98 and 4 at 2.99 Å), 2 Al at 3.09 Å and 2 Ti at 3.12 Å [cuboctahedron]", "Al2": "8 Zr (2 at 2.93, 4 at 3.00 and 2 at 3.07 Å), 2 Ti at 3.09 Å and 2 Al at 3.12 Å [anticuboctahedron]", "Al3": "8 Zr (2 at 2.93, 4 at 2.99 and 2 at 3.05 Å) and 4 Al (2 at 3.09 and 2 at 3.12 Å) [anticuboctahedron]"}, "lowest_mixture_of_other_formulas": [{"formula": "Zr4Al3", "space_group": "P6/mmm", "share_of_atoms": 0.7, "formation_energy_eV_per_atom": -0.512, "structure_is_from": "the Materials Project"}, {"formula": "Ti3Al", "space_group": "P6_3/mmc", "share_of_atoms": 0.167, "formation_energy_eV_per_atom": -0.296, "structure_is_from": "the Materials Project"}, {"formula": "Zr3Al", "space_group": "Pm-3m", "share_of_atoms": 0.133, "formation_energy_eV_per_atom": -0.309, "structure_is_from": "the Materials Project"}], "energy_above_that_mixture_meV_per_atom": 95}, "structure": {"cell": {"a": 9.857, "b": 6.248, "c": 5.11}, "sites": [["Zr", "4g", 0, 0.2509, 0], ["Zr", "4k", 0.25, 0.2517, 0.379], ["Ti", "2c", 0, 0, 0.5], ["Al", "2d", 0, 0.5, 0.5], ["Al", "2e", 0.25, 0, 0.8634], ["Al", "2f", 0.25, 0.5, 0.8662]], "relaxed_in": "r²SCAN", "before_relaxation": {"source": "a calculated one from the Alexandria database", "space_group": "Pmma", "cell": {"a": 9.915, "b": 6.178, "c": 5.118}, "sites": [["Zr", "4g", 0, 0.2485, 0], ["Zr", "4k", 0.25, 0.2497, 0.3714], ["Ti", "2c", 0, 0, 0.5], ["Al", "2d", 0, 0.5, 0.5], ["Al", "2e", 0.25, 0, 0.8538], ["Al", "2f", 0.25, 0.5, 0.8601]]}}, "run_times": {"relaxation_and_ground_state": ["The learned potential PET-MAD, first guess at the structure, which DFT may not use (16 atoms): 12 s on 4 vCPUs (AMD EPYC).", "r²SCAN single point, 2 runs (16 atoms): 22 s (144 k-points, light settings) and 42 s (36 k-points, spin-polarised) on 4 vCPUs (Intel Xeon).", "r²SCAN single point, 17 runs (spin-polarised): from 8 s (16 atoms, 168 k-points, light settings) to 69 s (32 atoms, 75 k-points, light settings) on 16 vCPUs, summing to 7.1 min.", "r²SCAN relaxation, 3 runs (spin-polarised): from 26 s (32 atoms, 72 k-points, 4 steps) to 36 s (16 atoms, 120 k-points, 5 steps) on 16 vCPUs, summing to 95 s.", "r²SCAN single point with band energies (32 atoms, 144 k-points, bands at 87 k-points, spin-polarised): 73 s on 16 vCPUs (AMD EPYC).", "Together these used 2.7 vCPU-hours."]}}